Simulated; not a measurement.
{"material": "amorphous Si₂₉Te₃₉S₃₂", "nominal_atomic_percent": {"S": 32.0, "Si": 29.0, "Te": 39.0}, "how_its_cells_were_made": "A learned potential (a NEP) cooled 6 melts of about 100 atoms (starting temperature 1200 K) at 0.7 K/ps, under 0.3 GPa, and another, PET-MAD, annealed them. VASP, in r²SCAN+rVV10 without spin, then relaxed each glass's atoms and volume at 0 K. The melts were cooled under a load, which was chosen to bring six trial glasses near their measured densities. So fast a quench leaves more disorder than a real glass has, and the composition may really crystallise or unmix.", "cell": "Number 5 of 6. One cell's values scatter about the glass's.", "atoms_in_the_cell": {"S": 32, "Si": 29, "Te": 39}, "structure": {"method": "A learned potential's quench, last relaxed in r²SCAN+rVV10 by our DFT code.", "cubic_cell_side_angstrom": 14.91, "positions_angstrom": {"S": [[7.08, 12.98, 1.85], [5.63, 8.94, 7.93], [8.76, 0.94, 0.36], [13.08, 4.8, 3.46], [0.95, 5.25, 1.74], [1.63, 11.31, 2.52], [0.89, 4.11, 12.36], [10.02, 13.87, 3.03], [4.74, 10.59, 10.52], [11.38, 4.91, 6.63], [2.91, 8.03, 2.83], [9.69, 4.27, 3.92], [5.27, 12.4, 7.48], [0.37, 12.39, 14.33], [3.31, 7.27, 9.75], [14.62, 0.95, 14.0], [0.54, 8.11, 11.62], [2.82, 13.84, 9.24], [14.71, 3.87, 6.17], [1.31, 11.28, 11.15], [0.71, 8.59, 0.51], [9.32, 5.37, 10.76], [2.77, 3.03, 14.74], [11.78, 13.69, 14.64], [2.33, 10.26, 7.99], [2.58, 14.35, 0.79], [14.53, 7.81, 3.82], [12.28, 6.8, 11.81], [2.47, 14.56, 12.35], [12.05, 1.85, 4.92], [1.84, 3.47, 8.94], [14.33, 13.88, 10.75]], "Si": [[4.47, 4.24, 2.64], [11.61, 3.92, 4.75], [10.38, 7.23, 10.86], [8.11, 5.4, 12.56], [14.85, 2.93, 8.09], [2.34, 9.58, 1.46], [8.85, 12.1, 2.71], [2.95, 4.23, 12.95], [2.94, 4.87, 0.95], [1.52, 13.37, 10.86], [5.99, 10.89, 8.79], [2.09, 12.28, 0.7], [1.17, 6.99, 9.9], [13.12, 8.74, 8.85], [13.1, 0.3, 0.48], [0.74, 4.7, 10.32], [9.23, 14.75, 10.88], [13.4, 8.5, 11.16], [1.18, 14.33, 14.05], [0.96, 7.33, 2.22], [3.15, 12.25, 7.78], [9.83, 5.8, 5.44], [14.17, 1.95, 5.37], [3.86, 9.24, 9.09], [9.45, 12.88, 7.68], [14.19, 11.75, 10.64], [8.3, 14.74, 2.11], [12.66, 6.88, 3.21], [10.03, 14.74, 13.93]], "Te": [[10.71, 7.95, 4.44], [6.16, 7.26, 4.91], [10.81, 11.46, 6.09], [4.52, 3.38, 11.2], [9.24, 8.91, 12.36], [12.09, 2.4, 1.35], [5.31, 2.11, 1.59], [2.89, 3.98, 4.6], [6.96, 0.47, 10.01], [7.93, 14.26, 6.21], [4.24, 14.65, 4.86], [8.38, 11.25, 9.36], [7.74, 5.98, 6.79], [13.92, 14.23, 2.65], [12.61, 10.61, 12.26], [8.77, 12.99, 12.64], [3.65, 6.42, 14.0], [14.9, 7.38, 7.71], [12.26, 7.43, 0.78], [6.86, 7.56, 12.72], [6.49, 5.74, 2.68], [12.23, 10.12, 1.56], [9.61, 10.59, 0.87], [9.32, 5.07, 14.75], [10.73, 8.05, 8.49], [8.36, 10.95, 4.91], [11.96, 4.31, 14.3], [7.15, 1.5, 3.6], [10.97, 14.21, 9.14], [0.68, 1.41, 3.35], [13.54, 11.17, 8.25], [3.88, 10.7, 14.75], [14.59, 0.54, 7.41], [10.56, 1.55, 12.19], [6.68, 3.41, 12.94], [7.9, 1.64, 7.75], [4.21, 2.13, 6.18], [13.3, 3.99, 9.76], [2.13, 13.04, 5.62]]}}, "density": {"method": "The volume that VASP's r²SCAN+rVV10 gave after the learned potential's quench.", "known_error": "It was about 4% under the measured density in 32 chalcogenide glasses and films.", "g_per_cm3": 3.42}, "thermal_conductivity": {"method": "Calculated by the harmonic theory of Allen and Feldman, in r²SCAN+rVV10 without spin, by our plane-wave PAW DFT code. That relaxed the cell's atoms again at its volume, to 0.003 eV/Å, and found its force constants by perturbation theory, at 300 eV and Γ. They were interpolated to 4×4×4 wavevectors, with the long-ranged forces of the Born charges. A mode's diffusivity sums its couplings to the others by the heat flux, and we gave that sum's delta function a Gaussian's standard deviation of 0.55 meV, which is four spacings of the lower half of the modes. The modes have Bose–Einstein statistics, and the structure is frozen at every temperature. Anharmonicity, the long free paths of sound waves, any electrons' heat and a film's interfaces are left out.", "known_error": "It usually reads low, and it failed its check on changes. For about 35 chalcogenide glasses and films at room temperature, it gave a median of about 0.75 of the measured value, and 0.6 to 1.15 for eight in ten. Most bulk selenides read about 0.7, as did Ge₂Sb₂Te₅, the best-measured film, while one laboratory's films and two Te-rich glasses mostly read high. It followed the changes among bulk Ge–Ga–Se glasses, but among like tellurides it did worse than assuming none. Other temperatures are unchecked, and many such glasses soften or crystallise below 600 K.", "cautions": ["Some of these results are doubtful; see the notes after them."], "at_300_k_w_per_m_k": 0.112, "along_x_y_and_z_at_300_k_w_per_m_k": [0.1, 0.109, 0.127], "by_temperature_w_per_m_k": {"100 K": 0.0951, "150 K": 0.103, "200 K": 0.107, "250 K": 0.11, "300 K": 0.112, "400 K": 0.114, "500 K": 0.116, "600 K": 0.116}, "notes_on_the_results": {"cautions": ["In this cell, halving or doubling the Gaussian changes the value at 300 K by 10%."]}}, "dielectric_response": {"method": "Perturbation theory in r²SCAN+rVV10 by our DFT code, on one shifted k-point, with the ions' part from the harmonic modes at Γ. One soft mode can dominate that part in a cell.", "known_error": "These weren't checked against measurements, and defect levels in a quenched cell's gap can inflate them. In 99 chalcogenide cells the electronic constant was a median 6% above that of a method in VASP, and the static one 9%.", "electronic_dielectric_constant": 5.7, "static_dielectric_constant": 7.22, "mean_born_charges_e": {"S": -1.48, "Si": 2.21, "Te": -0.43}}, "run_times": ["r²SCAN+rVV10 relaxation, perturbation theory with a field and Allen–Feldman sums in our DFT code (100 atoms): 812 s on 16 vCPUs (AMD EPYC)."]}